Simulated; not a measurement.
{"formula": "Cs2KLiTe2", "space_group": "Ibam", "property": "band gap", "method": {"name": "HSE06, without phonons or spin–orbit coupling, but for the values that name the coupling", "program": "dft", "known_error": "In our tests on 150 semiconductors to which it gave 1 to 4 eV, HSE06 missed the measured gap by 0.3 eV on average, and was up to about 1 eV too narrow in ionic ones."}, "notes": ["The change that spin–orbit coupling makes to the gap is from HSE06 made self-consistent with it.", "In our tests on 16 gaps under 4 eV, HSE06 with the coupling was 0.2 eV narrower than measured on average, and it can be 1 eV narrower in an ionic crystal.", "Coordinates of k are in the reciprocal axes of the conventional cell."], "structure": {"cell": {"a": 7.791, "b": 16.601, "c": 7.502}, "sites": [["Cs", "8j", 0.2491, 0.3294, 0], ["K", "4a", 0, 0, 0.25], ["Li", "4b", 0.5, 0, 0.25], ["Te", "8j", 0.2089, 0.5988, 0]], "relaxed_in": "r²SCAN+rVV10", "starting_structure": "a calculated one from the Alexandria database"}, "values": {"band_gap_eV": 2.96, "gap_type": "indirect", "valence_top_at": "zone-boundary point k = (0, 1, 0)", "conduction_bottom_at": "Γ", "least_direct_gap_eV": 3.05, "least_direct_gap_at": "Γ", "band_gap_with_spin_orbit_eV": 2.72, "least_direct_gap_with_spin_orbit_eV": 2.81}, "ground_state": {"method": "r²SCAN+rVV10", "program": "dft", "energy_above_hull_meV_per_atom": 40, "band_gap_eV": 2.63, "band_gap_with_spin_orbit_eV": 2.42, "magnetic_order": "none"}, "run_times": {"this_property": ["HSE06 single point with band energies, 2 runs (12 atoms): 6 s (9 k-points, bands at 1 k-point) and 29 s (3×3×3 k-mesh, bands at 6 k-points) on 16 vCPUs.", "HSE06+SOC single point with band energies (12 atoms, 9 k-points, bands at 1 k-point): 69 s on 32 vCPUs (Intel Xeon).", "Together these used 46 vCPU-minutes."]}}